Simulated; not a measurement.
{"formula": "CsBiP2S6", "space_group": "P2_1", "property": "electric field gradients and quadrupole couplings", "method": {"name": "r²SCAN+rVV10", "program": "dft", "known_error": "In our tests on 74 crystals, 83 quadrupole couplings of various elements lay typically 10% from the measured ones, and within 25% four times in five, though small ones can be far off."}, "notes": ["The gradients are for atoms at rest. Vzz is the tensor's principal value of largest size. A coupling is the size of eQVzz/h, for the isotope's tabulated quadrupole moment Q (Stone, IAEA, INDC(NDS)-0833, 2021, and for Bi arXiv:2503.19488). A site's number counts its element's sites in the structure's order. The gradients are calculated with harder PAW data than usual, which can change the gradients at elements other than Bi by about a tenth.", "Spin–orbit coupling is left out, which can move the gradients at and beside Bi. In our tests it moved some heavy elements' by next to nothing, and Bi's in Bi₂Se₃ by over half.", "The remaining notes are on the crystal's structure and ground state.", "Without spin–orbit coupling, the gap in r²SCAN+rVV10 of a compound of Pb, Bi or Po can be far wider than the real one, as it is in PbTe and Bi₂Te₃.", "With spin–orbit coupling a gap in r²SCAN+rVV10 is usually too narrow, so it needn't be nearer the real one than the gap without."], "caution": "Some of these results are doubtful; see the notes after them.", "values": {"sites": {"Cs": {"Vzz_1e21_V_per_m2": -3.77, "asymmetry": 0.69, "isotope": "133Cs", "quadrupole_coupling_size_MHz": 0.312, "highest_NQR_line_MHz": 0.064}, "Bi": {"Vzz_1e21_V_per_m2": -12.6, "asymmetry": 0.7, "Vzz_axis": "at 39° to its shortest bond (to S)", "isotope": "209Bi", "quadrupole_coupling_size_MHz": 129, "highest_NQR_line_MHz": 20.6}, "P1": {"Vzz_1e21_V_per_m2": -2.01, "asymmetry": 0.79}, "P2": {"Vzz_1e21_V_per_m2": -1.95, "asymmetry": 0.47}, "S1": {"Vzz_1e21_V_per_m2": 15.5, "asymmetry": 0.8, "isotope": "33S", "quadrupole_coupling_size_MHz": 26.0, "highest_NQR_line_MHz": 14.3}, "S2": {"Vzz_1e21_V_per_m2": 18.2, "asymmetry": 0.33, "isotope": "33S", "quadrupole_coupling_size_MHz": 30.5, "highest_NQR_line_MHz": 15.5}, "S3": {"Vzz_1e21_V_per_m2": 15.2, "asymmetry": 0.92, "isotope": "33S", "quadrupole_coupling_size_MHz": 25.5, "highest_NQR_line_MHz": 14.5}, "S4": {"Vzz_1e21_V_per_m2": 18.5, "asymmetry": 0.1, "isotope": "33S", "quadrupole_coupling_size_MHz": 31.0, "highest_NQR_line_MHz": 15.5}, "S5": {"Vzz_1e21_V_per_m2": 16.3, "asymmetry": 0.27, "isotope": "33S", "quadrupole_coupling_size_MHz": 27.3, "highest_NQR_line_MHz": 13.8}, "S6": {"Vzz_1e21_V_per_m2": 14.4, "asymmetry": 0.84, "isotope": "33S", "quadrupole_coupling_size_MHz": 24.2, "highest_NQR_line_MHz": 13.5}}}, "structure": {"cell": {"a": 6.805, "b": 7.374, "c": 10.517, "beta": 94.54}, "sites": [["Cs", "2a", 0.2311, 0, 0.0069], ["Bi", "2a", 0.2801, 0.7768, 0.4846], ["P", "2a", 0.1791, 0.3084, 0.336], ["P", "2a", 0.2709, 0.544, 0.219], ["S", "2a", 0.0622, 0.7315, 0.2519], ["S", "2a", 0.0814, 0.7165, 0.7379], ["S", "2a", 0.1569, 0.4239, 0.5133], ["S", "2a", 0.2816, 0.4758, 0.0384], ["S", "2a", 0.404, 0.1234, 0.3377], ["S", "2a", 0.472, 0.1275, 0.6823]], "relaxed_in": "r²SCAN+rVV10", "starting_structure": "a guess, made by putting other elements into another crystal's structure, and relaxing or resizing it with learned potentials"}, "ground_state": {"method": "r²SCAN+rVV10", "program": "dft", "energy_above_hull_meV_per_atom": 0, "magnetic_order": "none"}, "notes_on_the_results": {"notes": ["By Löwdin's projections, Bi's p orbital along the axis of Vzz holds 0.72 electrons, and the two across it 0.68 each on average. These counts move charge from anions to cations, so they compare only between sites with like neighbours, and to about 0.03 electron. In our tests an imbalance of under 0.2 electron followed the gradient poorly.", "Where the asymmetry is near 1, Vzz's sign and axis say little."]}, "run_times": {"this_property": ["r²SCAN+rVV10 single point with electric field gradients (20 atoms, 80 k-points, 800 eV cutoff): 84 s on 16 vCPUs (Intel Xeon).", "r²SCAN+rVV10 single point (20 atoms, 80 k-points): 17 s on 16 vCPUs (AMD EPYC).", "Together these used 27 vCPU-minutes."]}}